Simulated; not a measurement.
{"formula": "Mg2HgCdS4", "space_group": "I-42m", "property": "point defect", "of": {"defect": "Cd on Hg's site"}, "method": {"name": "r²SCAN supercell at one k-point, searched from several starting structures in PBEsol, corrected for its size, and set against HSE06's band edges", "program": "VASP 6.6.1, with our DFT code for the band edges and the permittivity, and pydefect 0.10.1 for the correction"}, "notes": ["Charges from +2 to −2 were calculated, in a supercell of 48 atoms whose images lie 10.8 Å apart. There, at one mean-value k-point, away from Γ, VASP relaxed 16 defect structures with PBEsol, and then, with r²SCAN, the best at each charge that the defect held. A relaxation stops, often at its first step in the second functional, once it is predicted to gain under 4 meV more in the first or 8 meV in the second, and that gain is counted. One that runs out of steps may have up to 50 meV left. The size correction (after Kumagai and Oba) uses a static permittivity of 8.8 to 9.6 by axis.", "An electron that might trap itself beside it wasn't sought. Only the nearest neighbours are listed, so longer bonds may be left out. HSE06 often makes so wide a gap too narrow, by a few tenths of an eV or, in the widest, by over 2 eV, so levels may lie further from one edge or both than is given, and one just inside the true gap may be missed. The edges' error also passes into the formation energies of charged states, and of those with a shallow or localised carrier.", "The remaining notes are on the crystal's structure and ground state.", "The gap in r²SCAN is typically 20 to 30% too narrow, by our tests."], "structure": {"cell": {"a": 5.799, "c": 11.475}, "sites": [["Mg", "4d", 0, 0.5, 0.25], ["Hg", "2a", 0, 0, 0], ["Cd", "2b", 0, 0, 0.5], ["S", "8i", 0.2479, 0.2479, 0.3673]], "relaxed_in": "r²SCAN", "starting_structure": "a calculated one from the Alexandria database"}, "values": {"host_band_gap_eV": 2.58, "stable_charges": [0], "transition_levels": [], "formation_energy_with_fermi_level_at_valence_band_top_eV": {"+2": 0.37, "0": -0.08}, "formation_energy_with_fermi_level_in_mid_gap_eV": -0.08, "growth_for_these_energies": {"favours_the_defect": "most", "chemical_potentials_from_elements_at_0_K_eV": {"Cd": -1.62, "Hg": -0.48}, "in_equilibrium_with": ["the phases into which the crystal would decompose, in its place", "solid CdS from the Materials Project", "solid HgS from the Materials Project"]}}, "ground_state": {"method": "r²SCAN", "program": "our DFT code", "energy_above_hull_meV_per_atom": 27, "magnetic_order": "none"}, "notes_on_the_results": {"notes": ["Aligned by the mean electrostatic potential, HSE06's valence-band top lies 0.40 eV below r²SCAN's, and its conduction-band bottom 0.16 eV above r²SCAN's, whose gap is 2.02 eV with the supercell's settings. These values leave out spin–orbit coupling, which hardly changes the ground state's gap. Unless it is said below, a deep level stays put while those edges move, so its depth changes by that edge's shift.", "The defect is neutral at every Fermi level, with no level in the gap. No positive state was found to be stable in the gap (though the crossing (+2/0) lies only 0.23 eV inside the valence band).", "At a charge of 0, it has 4 S at 2.55 Å, where Hg had 4 S at 2.57 Å.", "At a charge of +2 it or the atoms near it can rearrange, but the best such structure that was found misses being stable by 0.46 eV where it comes nearest: it has 4 S at 2.42 to 2.68 Å, where Hg had 4 S at 2.57 Å, and lies 0.6 Å off the site, and 2 S atoms have moved 1.0 to 1.1 Å off their sites, and two S have formed a bond of 2.14 Å.", "These energies put the crystal 27 meV per atom above its competing phases of other formulas, which is within the functional's error, so it is taken as level with them, which narrows the chemical potentials' range or fixes them.", "When neutral it costs about nothing, so it mixes freely with the host."], "on_the_method": {"known_error": "This sort of defect wasn't checked systematically, but donors' levels deeper than 0.1 eV were 0.4 eV from measured ones on average, and anion vacancies' 0.6 eV; formation energies were 0.5 eV off for Schottky and Frenkel pairs, nearly all in halides, and a like calculation of neutral oxygen vacancies was 0.8 eV off."}}, "run_times": {"this_property": ["Our DFT code, r²SCAN single point (8 atoms, 75 k-points): 7 s on 4 vCPUs (AMD EPYC).", "Our DFT code, HSE06 single point with band energies (8 atoms, 75 k-points, bands at 1 k-point): 42 s on 16 vCPUs (AMD EPYC).", "Our DFT code, r²SCAN single point with band energies (8 atoms, 5×5×5 k-mesh, bands at 4 k-points): 7 s on 4 vCPUs (AMD EPYC).", "Our DFT code, r²SCAN DFPT Γ-point phonons, permittivity and Born charges with their ground state (8 atoms, 75 k-points, further k-points of its own for the field's response): 22 s on 16 vCPUs (AMD EPYC).", "pydefect, finite-size charge corrections, 17 runs: 3 to 5 s each on 4 vCPUs (AMD EPYC), summing to 66 s.", "Its runs, timed or not, include those on the perfect crystal, and any on an element, but not those behind its hull of competing phases."]}}